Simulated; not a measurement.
{"formula": "Rb2Yb2SbAs", "space_group": "P4mm", "property": "Mössbauer parameters", "of": {"nucleus": "121Sb"}, "method": {"name": "r²SCAN+rVV10", "program": "dft", "known_error": "In our tests its isomer shifts missed 16 measured ones by 0.5 mm/s on average, and its quadrupole couplings missed 83 measured ones of various elements, three of them Sb's, by 10% in the median."}, "notes": ["The parameters are for atoms at rest. Velocities are for the γ ray of 37.13 keV. The coupling is eQVzz, for the ground level's tabulated quadrupole moment Q of −543 mb (Stone, IAEA, INDC(NDS)-0833, 2021).", "The isomer shift is against InSb, from the density at the nucleus by a straight line that is fitted to the measured shifts of 16 sites. In our tests that line put InSb itself at +0.47 mm/s, and not at zero. How well it ranks similar crystals hasn't been tested.", "Spin–orbit coupling is left out, which can move the gradients at and beside Yb and Sb. In our tests it moved some heavy elements' by next to nothing, and Bi's in Bi₂Se₃ by over half.", "The remaining notes are on the crystal's structure and ground state.", "r²SCAN binds trivalent Yb too weakly, by about 0.6 eV for each Yb atom beyond its usual error, and divalent YbCl₂ by 0.4, in our tests against measurement.", "r²SCAN puts ytterbium's filled 4f states too high, so the real gap may be much wider than r²SCAN's.", "With spin–orbit coupling a gap in r²SCAN+rVV10 is usually too narrow, so it needn't be nearer the real one than the gap without."], "structure": {"cell": {"a": 5.141, "c": 8.29}, "sites": [["Rb", "1a", 0, 0, 0], ["Rb", "1b", 0.5, 0.5, 0.2603], ["Yb", "2c", 0.5, 0, 0.6464], ["Sb", "1a", 0, 0, 0.4351], ["As", "1b", 0.5, 0.5, 0.817]], "relaxed_in": "r²SCAN+rVV10", "starting_structure": "a calculated one from the Open Quantum Materials Database"}, "values": {"sites": {"Sb": {"isomer_shift_mm_per_s": 1.39, "quadrupole_coupling_mm_per_s": -3.05, "Vzz_1e21_V_per_m2": 6.95, "asymmetry": 0, "Vzz_axis": "along c"}}}, "ground_state": {"method": "r²SCAN+rVV10", "program": "dft", "energy_above_hull_meV_per_atom": 64, "magnetic_order": "none"}, "notes_on_the_results": {"notes": ["By Löwdin's projections, Sb's valence shell holds 1.49 s and 4.19 p electrons, of which the p orbital along the axis of Vzz holds 1.37 electrons, and the two across it 1.41 each on average. These counts move charge from anions to cations, so they compare only between sites with like neighbours, and to about 0.03 electron. In our tests an imbalance of under 0.2 electron followed the gradient poorly. In a few test crystals an s electron was worth about −19 mm/s of shift, and a p electron +1.", "The remaining notes are on the crystal's structure and ground state.", "Spin–orbit coupling takes the ground state's density of states at the Fermi level from 0.00 to 10.98 per eV per atom."]}, "run_times": {"this_property": ["r²SCAN+rVV10 single point with electric field gradients (6 atoms, 192 k-points): 49 s on 4 vCPUs (Intel Xeon).", "r²SCAN+rVV10 single point (6 atoms, 192 k-points): 60 s on 4 vCPUs (Intel Xeon).", "Together these used 7.3 vCPU-minutes."]}}